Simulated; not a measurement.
{"formula": "ScI3", "space_group": "R-3", "property": "point defect", "of": {"defect": "Zr on Sc's site"}, "method": {"name": "r²SCAN+rVV10 supercell at one k-point, searched from several starting structures in PBEsol, corrected for its size, and set against HSE06's band edges", "program": "VASP 6.6.1, with our DFT code for the band edges and the permittivity, and pydefect 0.10.1 for the correction"}, "notes": ["Charges from +1 to −1 were calculated, in a supercell of 48 atoms whose images lie 12.9 Å apart. There, at one mean-value k-point, away from Γ, VASP relaxed 13 defect structures with PBEsol, and then, with r²SCAN+rVV10, the best at each charge that the defect held. A relaxation stops, often at its first step in the second functional, once it is predicted to gain under 4 meV more in the first or 8 meV in the second, and that gain is counted. One that runs out of steps may have up to 50 meV left. The size correction (after Kumagai and Oba) uses a static permittivity of 5.0 to 10.1 by axis.", "Where Zr has a partly filled d or f shell, its levels are less sure, since r²SCAN misplaces such a shell.", "Each charge's spin was chosen at a k-point that splits degenerate levels, and in PBEsol unless another came close there, so a higher one may be the true one. Only the nearest neighbours are listed, so longer bonds may be left out. HSE06 often makes so wide a gap too narrow, by a few tenths of an eV or, in the widest, by over 2 eV, so levels may lie further from one edge or both than is given, and one just inside the true gap may be missed. The edges' error also passes into the formation energies of charged states, and of those with a shallow or localised carrier.", "The remaining notes are on the crystal's structure and ground state.", "The gap of a halide in r²SCAN+rVV10 is typically 25 to 35% too narrow, by our tests.", "With spin–orbit coupling a gap in r²SCAN+rVV10 is usually too narrow, so it needn't be nearer the real one than the gap without."], "structure": {"cell": {"a": 7.173, "c": 20.402}, "sites": [["Sc", "6c", 0, 0, 0.1664], ["I", "18f", 0.0007, 0.3459, 0.4182]], "relaxed_in": "r²SCAN+rVV10", "starting_structure": "a calculated one from the Materials Cloud three-dimensional crystals database, as copied in the data set Massive Atomic Diversity"}, "values": {"host_band_gap_eV": 3.04, "stable_charges": [1, 0, -1], "transition_levels": [{"charges": "+1/0", "above_valence_band_eV": 1.92, "below_conduction_band_eV": 1.12}, {"charges": "0/-1", "above_valence_band_eV": 2.63, "below_conduction_band_eV": 0.41}], "formation_energy_with_fermi_level_at_valence_band_top_eV": {"+1": -1.52, "0": 0.4, "-1": 3.02}, "formation_energy_with_fermi_level_in_mid_gap_eV": 0.0, "growth_for_these_energies": {"favours_the_defect": "most", "chemical_potentials_from_elements_at_0_K_eV": {"Zr": -0.53, "Sc": -1.82}, "in_equilibrium_with": ["solid ZrI₃ from the Materials Project"]}, "unpaired_electrons": {"+1": 0, "0": 1, "-1": 2}, "capture_of_a_carrier": {"charge_before": 0, "captures": "hole", "zero_phonon_line_eV": 1.92, "relaxation_energy_eV": 0.42, "mean_phonon_energy_meV": 21, "huang_rhys_factor": 20.3, "classical_barrier_to_nonradiative_capture_eV": 1.32, "emission_peak_if_radiative_eV": 1.49, "emission_width_at_300_K_eV": 0.36}}, "ground_state": {"method": "r²SCAN+rVV10", "program": "our DFT code", "energy_above_hull_meV_per_atom": 0, "magnetic_order": "none"}, "notes_on_the_results": {"notes": ["Aligned by the mean electrostatic potential, HSE06's valence-band top lies 0.31 eV below r²SCAN+rVV10's, and its conduction-band bottom 0.40 eV above r²SCAN+rVV10's, whose gap is 2.33 eV with the supercell's settings. These values leave out spin–orbit coupling, which narrows the ground state's gap by 0.35 eV. Unless it is said below, a deep level stays put while those edges move, so its depth changes by that edge's shift.", "At a charge of +1, it has 6 I at 2.87 Å, where Sc had 6 I at 2.88 Å. At a charge of 0, with one unpaired electron and 75% of the atoms' spin on one Zr, it has 6 I at 2.88 to 2.97 Å, where Sc had 6 I at 2.88 Å. At a charge of −1, with two unpaired electrons and 59% of the atoms' spin on one Zr, it has 6 I at 2.88 to 3.01 Å, where Sc had 6 I at 2.88 Å.", "At a charge of 0 the defect can capture a hole from the valence-band top, which frees 1.92 eV. The atoms then move, by 3.7 amu^½ Å in mass-weighted distance, and give 0.42 eV to phonons, so the emission peaks at 1.49 eV. Of that relaxation, 0.14 eV is the correction for the cell's size, mostly for the ions' polarisation beyond it. The motion and its forces are only those within the cell. By the forces that set off that motion, the phonons' mean energy is 21 meV, and so the Huang–Rhys factor is 20. That makes the band 0.22 eV wide at half its height in the cold, and 0.36 eV at 300 K. The two states' parabolas cross 1.3 eV up, which is the classical barrier to capture without light. Any error in HSE06's gap passes into these energies. Stiff modes rule the phonons' mean energy, so the Huang–Rhys factor is a lower bound. This isn't the light of a transition within Zr's own d or f shells, which wasn't calculated. In our tests in GaN, this method's emission peaks were 0.15 to 0.9 eV too low.", "I₂ is taken as no richer than at 1000 K and 1 bar, and all else is at 0 K. With the Fermi level less than 1.52 eV above the valence-band top, or less than 0.02 eV below the conduction-band bottom, its energy is below zero, so it would form until it had pushed the Fermi level back."], "on_the_method": {"known_error": "Twenty donors' levels were 0.15 eV from measured ones on average, but the seven deeper than 0.1 eV were 0.4 off and the worst 1.4; formation energies were 0.5 eV off for Schottky and Frenkel pairs, nearly all in halides, and a like calculation of neutral oxygen vacancies was 0.8 eV off."}}, "run_times": {"this_property": ["Our DFT code, r²SCAN single point, 2 runs (8 atoms): 8 s (50 k-points) and 11 s (162 k-points) on 4 vCPUs (AMD EPYC).", "Our DFT code, r²SCAN single point with band energies, 3 runs (8 atoms, 50 k-points): from 12 s (bands at 19 k-points) to 16 s (bands at 41 k-points) on 4 vCPUs (AMD EPYC), summing to 41 s.", "Our DFT code, HSE06 single point with band energies (8 atoms, 50 k-points, bands at 3 k-points): 2.4 min on 16 vCPUs (Intel Xeon).", "Our DFT code, r²SCAN single point with band energies (8 atoms, 4×4×4 k-mesh, bands at 4 k-points): 8 s on 4 vCPUs (Intel Xeon).", "Our DFT code, r²SCAN DFPT Γ-point phonons, permittivity and Born charges with their ground state (8 atoms, 4×4×4 k-mesh, further k-points of its own for the field's response): 45 s on 16 vCPUs (Intel Xeon).", "pydefect, finite-size charge corrections, 14 runs: 2 to 3 s each on 4 vCPUs, summing to 30 s.", "Its runs, timed or not, include those on the perfect crystal, and any on an element, but not those behind its hull of competing phases."]}}